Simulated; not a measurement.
{"formula": "Bi2NiAlO6", "space_group": "R3", "property": "electric field gradients and quadrupole couplings", "method": {"name": "r²SCAN+U (U = 2.4 eV on Ni)", "program": "our DFT code", "known_error": "In our tests on 74 crystals, none a known magnet or with a U, 83 quadrupole couplings lay typically 10% from the measured ones, but small ones can be far off, and in four salts with nearly degenerate d orbitals Fe's Mössbauer splittings were mostly 1.6 to 3 times too large."}, "notes": ["The gradients are for atoms at rest. Vzz is the tensor's principal value of largest size. A coupling is the size of eQVzz/h, for the isotope's tabulated quadrupole moment Q (Stone, IAEA, INDC(NDS)-0833, 2021, and for Bi arXiv:2503.19488). A site's number counts its element's sites in the structure's order. The gradients are calculated with harder PAW data than usual, which can change the gradients at elements other than Bi by about a tenth.", "Spin–orbit coupling is left out, which can move the gradients at and beside Bi. In our tests it moved some heavy elements' by next to nothing, and Bi's in Bi₂Se₃ by over half.", "The gradient at Ni is less sure than the known error says. In our repeats of gradients over 0.3 × 10²¹ V/m² that passed our other checks, our DFT code's and VASP's sizes differed by over a quarter at 17 of 48 sites of Ni and 12 of 44 of Ir, against 4% of all others.", "The gradients are those of the magnetic state, whose order, uneven filling of the orbitals or slight distortion can give a site a gradient or an asymmetry that the structure's symmetry forbids. Where it makes a site's atoms differ, the largest is given. An NQR line leaves out the hyperfine field of that order, which would split it.", "The remaining notes are on the crystal's structure and ground state.", "In our tests on oxides of divalent Mn or Ni, the gap in r²SCAN with a U was mostly too narrow, by up to 1.8 eV.", "r²SCAN+U can choose the wrong magnetic order, or give one to a crystal that really has none."], "caution": "Some of these results are doubtful; see the notes after them.", "values": {"sites": {"Bi1": {"Vzz_1e21_V_per_m2": -13.3, "asymmetry": 0.03, "Vzz_axis": "along c", "isotope": "209Bi", "quadrupole_coupling_size_MHz": 136, "highest_NQR_line_MHz": 22.6}, "Bi2": {"Vzz_1e21_V_per_m2": -8.66, "asymmetry": 0.03, "Vzz_axis": "along c", "isotope": "209Bi", "quadrupole_coupling_size_MHz": 88.4, "highest_NQR_line_MHz": 14.7}, "Al": {"Vzz_1e21_V_per_m2": 0.54, "asymmetry": 0.07, "isotope": "27Al", "quadrupole_coupling_size_MHz": 1.92, "highest_NQR_line_MHz": 0.576}, "Ni": {"Vzz_1e21_V_per_m2": 0.32, "asymmetry": 1.0, "isotope": "61Ni", "quadrupole_coupling_size_MHz": 1.24, "highest_NQR_line_MHz": 0.718}, "O1": {"Vzz_1e21_V_per_m2": -3.22, "asymmetry": 0.86, "isotope": "17O", "quadrupole_coupling_size_MHz": 1.99, "highest_NQR_line_MHz": 0.54}, "O2": {"Vzz_1e21_V_per_m2": 4.18, "asymmetry": 0.51, "isotope": "17O", "quadrupole_coupling_size_MHz": 2.58, "highest_NQR_line_MHz": 0.741}}}, "structure": {"cell": {"a": 5.437, "c": 13.772}, "sites": [["Bi", "3a", 0, 0, 0], ["Bi", "3a", 0, 0, 0.5083], ["Al", "3a", 0, 0, 0.2238], ["Ni", "3a", 0, 0, 0.7253], ["O", "9b", 0.0991, 0.3367, 0.2909], ["O", "9b", 0.0914, 0.7271, 0.797]], "relaxed_in": "r²SCAN+U (U = 2.4 eV on Ni)", "starting_structure": "a guess, made by putting other elements into a known structure and scaling its cell"}, "ground_state": {"method": "r²SCAN+U", "program": "our DFT code", "energy_above_hull_meV_per_atom": 89, "magnetic_order": "antiferromagnetic", "kind_of_order_is_decided_in_this_method": false}, "notes_on_the_results": {"notes": ["By Löwdin's projections, Bi1's p orbital along the axis of Vzz holds 0.54 electrons, and the two across it 0.52 each on average; Bi2's p orbital along the axis of Vzz holds 0.59 electrons, and the two across it 0.54 each on average. These counts move charge from anions to cations, so they compare only between sites with like neighbours, and to about 0.03 electron. In our tests an imbalance of under 0.2 electron followed the gradient poorly.", "Where the asymmetry is near 1, Vzz's sign and axis say little.", "The remaining notes are on the crystal's structure and ground state.", "The magnetic order is undecided, since the states that were compared may fill their orbitals differently.", "The electrons with a U may settle in several states, and this is the lowest that a search found in this cell."]}, "run_times": {"this_property": ["Our DFT code, r²SCAN+U single point with electric field gradients (20 atoms, 196 k-points, spin-polarised, 800 eV cutoff): 2.2 min on 16 vCPUs (AMD EPYC).", "Our DFT code, r²SCAN+U single point (20 atoms, 196 k-points, spin-polarised): 75 s on 16 vCPUs (AMD EPYC).", "Together these used 55 vCPU-minutes."]}}